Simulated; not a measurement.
{"formula": "TlPbCo2Br8", "space_group": "R-3", "property": "band gap", "method": {"name": "HSE06, without phonons or spin–orbit coupling", "program": "dft", "known_error": "In our tests HSE06 left no gap in two magnets that are measured to have one of about 1 eV or more."}, "notes": ["The calculation keeps the crystal's symmetry, so it could miss a gap that needs orbitals or charges to order, or atoms to pair.", "The remaining notes are on the crystal's structure and ground state.", "r²SCAN+U+rVV10 can choose the wrong magnetic order, or give one to a crystal that really has none."], "caution": "Some of these results are doubtful; see the notes after them.", "structure": {"cell": {"a": 6.737, "c": 28.231}, "sites": [["Tl", "3a", 0, 0, 0], ["Pb", "3b", 0, 0, 0.5], ["Co", "6c", 0, 0, 0.253], ["Br", "6c", 0, 0, 0.3361], ["Br", "18f", 0.0208, 0.3664, 0.5597]], "relaxed_in": "r²SCAN+U+rVV10 (U = 2.3 eV on Co)", "starting_structure": "a calculated one from the Alexandria database"}, "values": {"band_gap_eV": 0.0, "sizes_of_the_largest_moments_within_atomic_spheres_μB": {"Co": 2.61, "Br": 0.11}}, "ground_state": {"method": "r²SCAN+U+rVV10", "program": "dft", "energy_above_hull_meV_per_atom": 120, "band_gap_eV": 0.0, "band_gap_with_spin_orbit_eV": 0.0, "magnetic_order": "ferromagnetic", "kind_of_order_is_decided_in_this_method": false}, "notes_on_the_results": {"notes": ["It isn't counted as a half-metal in HSE06: the majority spin has a gap of 4.26 eV, but the Fermi level lies at or beyond its lower edge.", "HSE06's run for the gap ends with other moments than the ground state's: the net moment per formula unit goes from 6.28 to 6.77 μB.", "The remaining notes are on the crystal's structure and ground state.", "The magnetic order is undecided, since the lowest states are too close to rank with confidence.", "The ground state's Fermi level lies about 0.2 eV below a gap of about 2.5 eV, with 1 hole between them for every 12 atoms.", "The crystal comes out as a metal with its U, which suits insulators: a U favours moments, and an order of charges or orbitals that would open a gap can be missed."]}, "run_times": {"this_property": ["HSE06 single point with band energies (12 atoms, 49 k-points, bands at 6 k-points, spin-polarised): 41 s on 16 vCPUs (AMD EPYC).", "HSE06 single point with band energies (12 atoms, 49 k-points, bands at 6 k-points, spin-polarised): 73 s on 32 vCPUs (Intel Xeon).", "PBEsol+U single point, 2 runs (12 atoms, 16 k-points, spin-polarised): 6 to 7 s each on 4 vCPUs (Intel Xeon).", "PBEsol+U search for the lowest filling of the orbitals (12 atoms, 16 k-points, spin-polarised, light settings): 47 s on 4 vCPUs (Intel Xeon).", "Together these used 54 vCPU-minutes."]}}